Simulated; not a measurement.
{"formula": "Sc2O3", "space_group": "R-3c", "property": "orbital make-up of the electronic states", "method": {"name": "r²SCAN, with Löwdin's projections of the states", "program": "our DFT code", "known_error": "In our tests on 61 crystals, our DFT code and VASP agreed within 0.05 eV on a centre and 1 point on a share nine times in ten, but another choice of orbitals often changes a share by 10 to 60% of itself, and typically moves a centre by 0.1 eV, or by 0.3 for an early metal's d and 0.7 for a metal's p."}, "notes": ["Our DFT code projects the states on free atoms' orbitals, made orthogonal by Löwdin's method, and our own script averages over energy, so counts and shares are approximate.", "A shell's centre is the mean energy of the middle 80% of its filled states, over all its element's atoms, and its marks are the means around their 10% and 90% points. Its count includes its share of the bonds, so a formally empty shell has one too.", "What a shell has below the lowest energy that is counted, as in the 2s bands of N, O and F, is left out, so its count can be short.", "Energies are from the valence-band top, and states are counted down to −12 eV. A shell may have gaps between its marks, so its centre is a mean and needn't be a level. Weight in a distant band can pull a mark far out, and the centre too.", "The shares of the highest filled and the lowest empty state are means over any states that are degenerate with them. Those within 0.3 eV can differ, since a flatter band nearby can outweigh that state.", "The rest of the states lies in shells that aren't named, such as most elements' outer s, or in no orbital, as between the atoms. Most metals' empty p shells aren't projected on, so their neighbours' counts and shares take in part of that weight.", "The d shell of Sc is wide enough to take in part of the neighbours' states, so its weight in the filled states can be too high.", "The remaining notes are on the crystal's structure and ground state.", "The gap in r²SCAN is typically 20 to 30% too narrow, by our tests."], "caution": "The crystal's structure or ground state is in some doubt; see the notes after the results.", "values": {"filled_shells": {"Sc 3d": {"electrons_per_atom": 1.2, "centre_eV": -2.11, "lower_mark_eV": -3.1, "upper_mark_eV": -0.8}, "O 2p": {"electrons_per_atom": 5.0, "centre_eV": -1.56, "lower_mark_eV": -3.0, "upper_mark_eV": -0.3}}, "shares_within_0.3_eV_of_the_valence_band_top_percent": {"O 2p": 94, "Sc 3d": 4, "the rest": 2}, "shares_within_0.3_eV_of_the_conduction_band_bottom_percent": {"Sc 3d": 93, "O 2p": 5, "the rest": 2}, "shares_of_the_highest_filled_state_percent": {"O 2p": 93, "Sc 3d": 5, "the rest": 1}, "shares_of_the_lowest_empty_state_percent": {"Sc 3d": 95, "O 2p": 2, "the rest": 3}}, "structure": {"cell": {"a": 5.333, "c": 14.222}, "sites": [["Sc", "12c", 0, 0, 0.1441], ["O", "18e", 0.2992, 0, 0.25]], "relaxed_in": "r²SCAN", "starting_structure": "a calculated one from the Materials Project"}, "ground_state": {"method": "r²SCAN", "program": "our DFT code", "energy_above_hull_meV_per_atom": 37, "magnetic_order": "none"}, "notes_on_the_results": {"notes": ["The remaining notes are on the crystal's structure and ground state.", "The crystal lies 37 meV per atom above another structure of this formula, a measured one (COD 4501808) in space group Ia-3."]}, "run_times": {"this_property": ["Our DFT code, r²SCAN single point with density of states (10 atoms, 6×6×6 k-mesh, 13×13×13 k-mesh for the density of states): 11 s on 16 vCPUs (AMD EPYC)."]}}